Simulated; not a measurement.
{"material": "Cmcm CsCuO(100) on Immm K₂PtS₂(001)", "family": "junctions of semiconductors and insulators", "design": {"substrate": "K2PtS2", "film": "CsCuO", "fit": 1}, "method": "One abrupt interface between two stoichiometric slabs in vacuum, at 0 K, with the film strained to the substrate. Indices are on the axes of each space group's standard setting. Each crystal was relaxed beforehand in r²SCAN+rVV10 in VASP. The learned potential PET-MAD ranked its faces and endings, and with D3 chose the arrangement, and but for magnetic metals and some other magnets set the film's thinning and inner displacements and each slab's far face, which DFT holds as they are. r²SCAN+rVV10 in our DFT code (PAW, 480 eV, dipole correction) relaxed up to 6 Å on each side of the interface, and the same atoms of each slab alone, for up to three pairs of endings. The values are those of the pair with the highest work of separation less the cost of its two cuts, which is the potential's less what the bare slabs gain in DFT. Band edges are those of the unstrained bulk crystals in HSE06, plus any spin–orbit shift from r²SCAN in VASP, lined up by the atoms' potentials in each slab's middle, and followed to the interface along any field there.", "check_against_measurements": {"summary": "The valence offsets were compared with published measurements on 103 pairs, whatever face was measured, and the conduction offsets on 40, many of them derived from measured gaps. They were 0.91 and 0.93 eV off (root mean square). Half of the valence offsets were within 0.38 eV, but 19 missed by over 1 eV, and the worst by 3.9 eV. Sorted afterwards, those with a face that is said to be made neutral by a partly filled plane, or with a warning of a field, did no better than predicting no change, and those with a gap of over 6 eV were about 1.2 eV off. The work and the dipole are unchecked. About a fifth of the library was added after this comparison: most of its magnets, ordered alloys and semimetals, every crystal of over 24 atoms, and those with Pr, Nd or a noble gas.", "properties": {"valence offset": {"bar": "missed, with a mean error in a change of 0.92 eV, against a bar of 0.35 and 1.76 for predicting no change", "least_change_taken_as_resolved": "0.95 eV"}, "conduction offset": {"bar": "missed, with a mean error in a change of 0.70 eV, against a bar of 0.35 and 1.42 for predicting no change", "least_change_taken_as_resolved": "0.95 eV"}}}, "known_limit": "Our DFT code often warns that a k-mesh, which is shifted off Γ, lacks the crystal's symmetry. For 107 bulk crystals with that warning, the HSE06 gaps were within 0.1 eV of VASP's. Its effect on the slabs is untested.", "warnings": ["Nothing tests how far the two crystals would react in time, or whether this interface could be grown. Other faces, endings or oxygen contents can give very different values."], "caution": "Some of these results are doubtful; see the notes after them.", "substrate": {"formula": "K2PtS2", "space_group": "Immm", "lattice_lengths_A": [3.61, 7.057, 9.307], "face": "(001)", "cells_in_the_ending": 1, "outer_planes_before_relaxing": "K, PtS₂ at 1.8 Å", "on_the_relaxed_bare_face": "each element's outermost atom lies at a depth of 0.0 Å for K, 1.5 Å for Pt and 1.5 Å for S", "hse06_gap_eV": 2.4, "r2scan_rvv10_gap_without_spin_orbit_coupling_eV": 1.49, "spin_orbit_coupling_included": true, "bare_ionisation_energy_eV": 2.68, "bare_electron_affinity_eV": 0.28}, "film": {"formula": "CsCuO", "space_group": "Cmcm", "lattice_lengths_A": [6.007, 10.218, 4.916], "face": "(100)", "cells_in_the_ending": 1, "outer_planes_before_relaxing": "Cs₂Cu₂O₂, Cs₂Cu₂O₂ at 3.0 Å", "on_the_relaxed_bare_face": "each element's outermost atom lies at a depth of 0.0 Å for Cs, 0.1 Å for Cu and 0.1 Å for O", "note": "The lattice lengths are the unstrained crystal's, and the bare levels the strained film's.", "hse06_gap_eV": 2.19, "r2scan_rvv10_gap_without_spin_orbit_coupling_eV": 1.18, "spin_orbit_coupling_included": true, "bare_ionisation_energy_eV": 3.33, "bare_electron_affinity_eV": 1.14}, "fit": "2 cells of CsCuO(100) on 4 of K₂PtS₂(001), with [010] along [210], in 101.9 Å² and 196 atoms; the film is strained by +3.0% and −1.5% in the plane and −0.2% along its normal", "values": {"valence_offset_eV": -0.09, "conduction_offset_eV": -0.31, "work_of_separation_J_per_m2": 0.43, "shortest_distance_across_A": 2.58, "interface_dipole_eV": 0.55, "alignment": "between types I and II, as the two valence edges are nearly level"}, "standard_errors": {}, "definitions": {"valence_offset_eV": "The film's valence edge less the substrate's.", "conduction_offset_eV": "The film's conduction edge less the substrate's.", "work_of_separation_J_per_m2": "The energy to part the interface into two relaxed slabs, with the film still strained.", "shortest_distance_across_A": "The shortest distance between an atom of the substrate and one of the film.", "interface_dipole_eV": "How far joining raises the film's levels against the substrate's, from where a common vacuum level puts them."}, "search": ["the learned potential PET-MAD, with D3's dispersion, relaxed 32 placings, and has a work of separation of 0.49 J/m² for this one", "K₂PtS₂ ends, before relaxing and in one cell of its face, in K, PtS₂ at 1.8 Å", "CsCuO ends, before relaxing and in one cell of its face, in Cs₂Cu₂O₂, Cs₂Cu₂O₂ at 3.0 Å"], "other_endings": [], "bonding": "shortest distance across 2.58 Å (O–K, the film's atom first); contacts within 1.17 times their covalent radii and 0.7 Å of both atoms' shortest: O–K 2.0 per nm² at 2.58–2.59 Å, Cu–K 2.9 per nm² at 2.88–3.46 Å, Cs–K 2.0 per nm² at 3.46–3.49 Å, Cs–Pt 2.9 per nm² at 3.76–4.13 Å, Cs–S 2.9 per nm² at 3.77–4.00 Å", "structure": {"cell_A": [[7.22, 7.057, 0.0], [-7.22, 7.057, 0.0], [0.0, 0.0, 60.48]], "symbols": "K Pt S S K K Pt S S K K Pt S S K K Pt S S K K Pt S S K K Pt S S K K Pt S S K K Pt S S K K Pt S S K K Pt S S K K Pt S S K K Pt S S K K Pt S S K K Pt S S K K Pt S S K K Pt S S K K Pt S S K K Pt S S K K Pt S S K K Pt S S K Cs Cs Cu Cu O O Cs Cs Cu Cu O O Cs Cs Cu Cu O O Cs Cs Cu Cu O O Cs Cs Cu Cu O O Cs Cs Cu Cu O O Cs Cs Cu Cu O O Cs Cs Cu Cu O O Cs Cs Cu Cu O O Cs Cs Cu Cu O O Cs Cs Cu Cu O O Cs Cs Cu Cu O O Cs Cs Cu Cu O O Cs Cs Cu Cu O O Cs Cs Cu Cu O O Cs Cs Cu Cu O O", "substrate_atoms": 100, "positions_from_the_learned_potential_A": [[-1.8, 10.59, 7.68], [-1.81, 7.06, 9.2], [-0.0, 8.59, 9.2], [-0.0, 12.59, 9.21], [-1.81, 10.59, 11.09], [0.0, 7.06, 12.09], [-0.0, 10.59, 13.91], [-1.81, 12.12, 13.91], [-1.81, 9.05, 13.91], [-0.0, 7.06, 15.7], [-1.81, 10.59, 16.77], [-1.81, 7.06, 18.56], [-0.0, 8.59, 18.56], [-0.0, 12.58, 18.56], [-1.81, 10.59, 20.35], [-0.0, 7.06, 21.42], [-0.0, 10.59, 23.21], [-1.81, 12.12, 23.21], [-1.81, 9.05, 23.21], [0.01, 7.06, 25.09], [-1.8, 10.54, 26.08], [-1.81, 7.01, 28.09], [-3.57, 8.56, 28.15], [3.58, 5.56, 27.68], [-1.84, 11.12, 29.47], [1.81, 3.53, 7.68], [-5.42, 7.06, 9.2], [-3.61, 8.59, 9.2], [3.61, 5.53, 9.21], [1.8, 3.53, 11.09], [-3.61, 7.06, 12.09], [3.61, 3.53, 13.91], [1.81, 5.06, 13.91], [1.81, 1.99, 13.91], [-3.61, 7.06, 15.7], [1.81, 3.53, 16.77], [-5.42, 7.06, 18.56], [-3.61, 8.59, 18.56], [3.61, 5.52, 18.56], [1.81, 3.53, 20.35], [-3.61, 7.06, 21.42], [3.61, 3.53, 23.21], [1.81, 5.06, 23.21], [1.81, 1.99, 23.21], [-3.61, 7.04, 25.11], [1.8, 3.52, 25.97], [-5.4, 7.04, 27.95], [0.02, 1.5, 27.79], [-0.03, 5.49, 28.06], [1.85, 3.53, 29.17], [1.81, 10.59, 7.68], [1.8, 7.06, 9.2], [3.61, 8.59, 9.2], [-3.61, 5.53, 9.21], [1.8, 10.59, 11.09], [3.61, 7.06, 12.09], [3.61, 10.59, 13.91], [1.81, 12.12, 13.91], [1.81, 9.05, 13.91], [3.61, 7.06, 15.7], [1.81, 10.59, 16.77], [1.81, 7.06, 18.56], [3.61, 8.59, 18.56], [-3.61, 5.52, 18.56], [1.81, 10.59, 20.35], [3.61, 7.06, 21.42], [3.61, 10.59, 23.21], [1.81, 12.12, 23.21], [1.81, 9.05, 23.21], [3.62, 7.06, 24.93], [1.8, 10.57, 26.04], [1.77, 7.04, 27.89], [-0.05, 8.56, 28.02], [0.03, 12.61, 27.71], [1.75, 10.51, 29.41], [-1.8, 3.53, 7.68], [5.41, 7.06, 9.2], [-0.0, 1.53, 9.2], [-0.0, 5.53, 9.21], [-1.81, 3.53, 11.09], [-7.22, 7.06, 12.09], [-0.0, 3.53, 13.91], [-1.81, 5.06, 13.91], [-1.81, 1.99, 13.91], [7.22, 7.06, 15.7], [-1.81, 3.53, 16.77], [5.42, 7.06, 18.56], [-0.0, 1.54, 18.56], [-0.0, 5.52, 18.56], [-1.81, 3.53, 20.35], [7.22, 7.06, 21.42], [-0.0, 3.53, 23.21], [-1.81, 5.06, 23.21], [-1.81, 1.99, 23.21], [-7.22, 7.06, 24.96], [-1.81, 3.54, 26.08], [5.41, 7.06, 27.75], [3.57, 8.55, 27.7], [-3.61, 5.48, 28.03], [-1.86, 3.04, 29.52], [4.55, 4.87, 52.8], [-1.56, 2.32, 52.8], [-0.31, 5.37, 52.66], [1.49, 3.6, 52.68], [1.48, 1.78, 52.66], [1.5, 5.42, 52.66], [1.05, 1.45, 49.74], [1.95, 5.74, 49.74], [3.3, 8.89, 49.88], [5.1, 7.12, 49.89], [5.09, 5.31, 49.89], [5.12, 8.94, 49.89], [4.66, 5.01, 46.79], [-1.67, 2.18, 46.8], [-0.31, 5.36, 46.79], [1.5, 3.59, 46.79], [1.49, 1.77, 46.8], [1.51, 5.42, 46.79], [1.05, 1.48, 43.79], [1.94, 5.71, 43.8], [3.3, 8.89, 43.8], [5.11, 7.12, 43.8], [5.1, 5.3, 43.8], [5.12, 8.95, 43.8], [4.66, 5.01, 40.8], [-1.67, 2.18, 40.8], [-0.31, 5.36, 40.8], [1.5, 3.59, 40.8], [1.49, 1.77, 40.8], [1.51, 5.42, 40.8], [1.05, 1.48, 37.8], [1.94, 5.71, 37.8], [3.3, 8.89, 37.8], [5.11, 7.12, 37.8], [5.1, 5.3, 37.8], [5.12, 8.95, 37.8], [4.6, 4.99, 34.75], [-1.62, 2.25, 34.75], [-0.33, 5.39, 34.65], [1.48, 3.63, 34.59], [1.49, 1.82, 34.62], [1.48, 5.44, 34.6], [1.06, 1.09, 31.52], [1.87, 6.11, 31.49], [3.45, 8.94, 31.98], [5.13, 7.03, 31.75], [5.08, 5.21, 31.79], [5.25, 8.86, 31.8], [0.94, 8.4, 52.8], [-5.17, 5.84, 52.8], [-3.92, 8.89, 52.66], [-2.12, 7.13, 52.68], [-2.13, 5.31, 52.66], [-2.11, 8.94, 52.66], [-2.56, 4.98, 49.74], [-1.66, 9.27, 49.74], [-0.31, 12.42, 49.88], [1.49, 10.65, 49.89], [1.48, 8.84, 49.89], [1.51, 12.47, 49.89], [1.05, 8.54, 46.79], [-5.28, 5.71, 46.8], [-3.92, 8.89, 46.79], [-2.12, 7.12, 46.79], [-2.12, 5.3, 46.8], [-2.1, 8.95, 46.79], [-2.56, 5.01, 43.79], [-1.67, 9.24, 43.8], [-0.31, 12.42, 43.8], [1.5, 10.65, 43.8], [1.49, 8.83, 43.8], [1.51, 12.47, 43.8], [1.05, 8.54, 40.8], [-5.28, 5.71, 40.8], [-3.92, 8.89, 40.8], [-2.12, 7.12, 40.8], [-2.12, 5.3, 40.8], [-2.1, 8.95, 40.8], [-2.56, 5.01, 37.8], [-1.67, 9.24, 37.8], [-0.31, 12.42, 37.8], [1.5, 10.65, 37.8], [1.49, 8.83, 37.8], [1.51, 12.47, 37.8], [1.08, 8.43, 34.96], [-5.29, 5.87, 34.97], [-3.92, 8.92, 34.69], [-2.13, 7.15, 34.8], [-2.15, 5.34, 34.72], [-2.11, 8.96, 34.78], [-2.9, 5.46, 31.75], [-1.28, 8.89, 31.91], [-0.35, 12.29, 32.01], [1.57, 10.65, 32.31], [1.64, 8.87, 32.12], [1.46, 12.43, 32.15]], "relaxed_positions_A": [[-1.8, 10.59, 7.68], [-1.81, 7.06, 9.2], [-0.0, 8.59, 9.2], [-0.0, 12.59, 9.21], [-1.81, 10.59, 11.09], [0.0, 7.06, 12.09], [0.0, 10.59, 13.91], [-1.81, 12.12, 13.91], [-1.81, 9.05, 13.91], [0.0, 7.06, 15.7], [-1.81, 10.59, 16.77], [-1.81, 7.06, 18.56], [0.0, 8.59, 18.56], [0.0, 12.58, 18.56], [-1.81, 10.59, 20.35], [0.0, 7.06, 21.42], [0.0, 10.59, 23.21], [-1.81, 12.12, 23.21], [-1.81, 9.05, 23.21], [-0.0, 7.05, 25.11], [-1.8, 10.55, 26.08], [-1.81, 7.02, 28.09], [-3.57, 8.56, 28.17], [3.57, 5.55, 27.67], [-1.83, 11.15, 29.48], [1.81, 3.53, 7.68], [-5.42, 7.06, 9.2], [-3.61, 8.59, 9.2], [3.61, 5.53, 9.21], [1.8, 3.53, 11.09], [-3.61, 7.06, 12.09], [3.61, 3.53, 13.91], [1.81, 5.06, 13.91], [1.81, 1.99, 13.91], [-3.61, 7.06, 15.7], [1.81, 3.53, 16.77], [-5.42, 7.06, 18.56], [-3.61, 8.59, 18.56], [3.61, 5.52, 18.56], [1.81, 3.53, 20.35], [-3.61, 7.06, 21.42], [3.61, 3.53, 23.21], [1.81, 5.06, 23.21], [1.81, 1.99, 23.21], [-3.61, 7.04, 25.14], [1.79, 3.52, 25.98], [-5.39, 7.05, 27.95], [0.03, 1.51, 27.79], [-0.04, 5.49, 28.07], [1.85, 3.54, 29.19], [1.81, 10.59, 7.68], [1.8, 7.06, 9.2], [3.61, 8.59, 9.2], [-3.61, 5.53, 9.21], [1.8, 10.59, 11.09], [3.61, 7.06, 12.09], [3.61, 10.59, 13.91], [1.81, 12.12, 13.91], [1.81, 9.05, 13.91], [3.61, 7.06, 15.7], [1.81, 10.59, 16.77], [1.81, 7.06, 18.56], [3.61, 8.59, 18.56], [-3.61, 5.52, 18.56], [1.81, 10.59, 20.35], [3.61, 7.06, 21.42], [3.61, 10.59, 23.21], [1.81, 12.12, 23.21], [1.81, 9.05, 23.21], [3.61, 7.06, 24.93], [1.8, 10.58, 26.04], [1.77, 7.04, 27.89], [-0.06, 8.57, 28.04], [0.03, 12.61, 27.7], [1.75, 10.52, 29.42], [-1.8, 3.53, 7.68], [5.41, 7.06, 9.2], [-0.0, 1.53, 9.2], [-0.0, 5.53, 9.21], [-1.81, 3.53, 11.09], [-7.22, 7.06, 12.09], [0.0, 3.53, 13.91], [-1.81, 5.06, 13.91], [-1.81, 1.99, 13.91], [7.22, 7.06, 15.7], [-1.81, 3.53, 16.77], [5.42, 7.06, 18.56], [0.0, 1.54, 18.56], [0.0, 5.52, 18.56], [-1.81, 3.53, 20.35], [7.22, 7.06, 21.42], [0.0, 3.53, 23.21], [-1.81, 5.06, 23.21], [-1.81, 1.99, 23.21], [-7.22, 7.06, 24.96], [-1.82, 3.54, 26.09], [5.41, 7.06, 27.75], [3.56, 8.56, 27.7], [-3.6, 5.48, 28.06], [-1.86, 3.02, 29.53], [4.56, 4.88, 52.78], [-1.55, 2.32, 52.78], [-0.31, 5.37, 52.65], [1.49, 3.61, 52.66], [1.48, 1.79, 52.64], [1.51, 5.42, 52.64], [1.05, 1.46, 49.73], [1.95, 5.75, 49.73], [3.3, 8.9, 49.86], [5.11, 7.13, 49.87], [5.1, 5.32, 49.87], [5.12, 8.95, 49.87], [4.67, 5.01, 46.78], [-1.67, 2.19, 46.78], [-0.3, 5.37, 46.78], [1.5, 3.6, 46.78], [1.49, 1.78, 46.78], [1.51, 5.42, 46.78], [1.06, 1.48, 43.78], [1.94, 5.72, 43.78], [3.31, 8.9, 43.78], [5.11, 7.13, 43.78], [5.1, 5.31, 43.78], [5.12, 8.95, 43.78], [4.67, 5.01, 40.78], [-1.67, 2.19, 40.78], [-0.3, 5.37, 40.78], [1.5, 3.6, 40.78], [1.49, 1.78, 40.78], [1.51, 5.42, 40.78], [1.06, 1.48, 37.78], [1.94, 5.72, 37.79], [3.31, 8.9, 37.78], [5.11, 7.13, 37.79], [5.1, 5.31, 37.79], [5.12, 8.95, 37.79], [4.62, 5.01, 34.74], [-1.64, 2.24, 34.74], [-0.33, 5.38, 34.65], [1.49, 3.62, 34.6], [1.5, 1.81, 34.63], [1.48, 5.43, 34.61], [1.06, 1.11, 31.56], [1.89, 6.1, 31.52], [3.47, 8.94, 31.98], [5.14, 7.04, 31.76], [5.07, 5.21, 31.8], [5.26, 8.86, 31.81], [0.95, 8.41, 52.78], [-5.16, 5.85, 52.78], [-3.92, 8.9, 52.65], [-2.12, 7.13, 52.66], [-2.13, 5.32, 52.64], [-2.1, 8.95, 52.64], [-2.56, 4.99, 49.73], [-1.66, 9.28, 49.73], [-0.31, 12.42, 49.86], [1.5, 10.66, 49.87], [1.49, 8.84, 49.87], [1.51, 12.47, 49.87], [1.06, 8.54, 46.78], [-5.28, 5.72, 46.78], [-3.91, 8.9, 46.78], [-2.11, 7.13, 46.78], [-2.12, 5.31, 46.78], [-2.1, 8.95, 46.78], [-2.55, 5.01, 43.78], [-1.67, 9.25, 43.78], [-0.3, 12.42, 43.78], [1.5, 10.66, 43.78], [1.49, 8.84, 43.78], [1.51, 12.48, 43.78], [1.06, 8.54, 40.78], [-5.28, 5.72, 40.78], [-3.91, 8.9, 40.78], [-2.11, 7.13, 40.78], [-2.12, 5.31, 40.78], [-2.1, 8.95, 40.78], [-2.55, 5.01, 37.78], [-1.67, 9.25, 37.79], [-0.3, 12.42, 37.78], [1.5, 10.66, 37.79], [1.49, 8.84, 37.79], [1.51, 12.48, 37.79], [1.11, 8.43, 34.95], [-5.31, 5.85, 34.96], [-3.91, 8.92, 34.68], [-2.12, 7.15, 34.79], [-2.14, 5.34, 34.73], [-2.1, 8.95, 34.77], [-2.9, 5.46, 31.76], [-1.3, 8.89, 31.9], [-0.35, 12.3, 32.01], [1.56, 10.66, 32.29], [1.66, 8.87, 32.11], [1.45, 12.44, 32.15]], "largest_force_eV_per_A": 0.028}, "notes_on_the_results": {"warnings": ["The calculated cell of CsCuO differs in shape from its measured one by over 5%, so the fit and the strains may not be the real crystal's."]}, "run_times": ["structure search with the learned potential PET-MAD and D3 (196 atoms): 404 s on 16 vCPUs (AMD EPYC).", "r²SCAN+rVV10 potentials and edges of a bulk crystal in our DFT code, 2 runs (5 to 6 atoms): 5 to 10 s each on 16 vCPUs (AMD EPYC, Intel Xeon).", "HSE06 band edges of a bulk crystal in our DFT code, 2 runs (5 to 6 atoms): 8 to 16 s each on 16 vCPUs (AMD EPYC, Intel Xeon).", "r²SCAN+rVV10 relaxation of a slab in our DFT code, 3 runs (96 to 196 atoms): 49 to 475 s each on 16 vCPUs (AMD EPYC).", "r²SCAN+rVV10 single point of a slab in our DFT code, 3 runs (96 to 196 atoms): 43 to 221 s each on 16 vCPUs (AMD EPYC)."]}